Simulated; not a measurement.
{"formula": "Sr3Cu2O4Br2", "space_group": "I4/mmm", "property": "magnetic ground state among collinear orders", "method": {"name": "r²SCAN+rVV10", "program": "dft", "known_error": "On insulators without a U in our tests, it told rightly whether a magnet has a net moment or is an antiferromagnet in 124 of 135, missed measured ordered moments by 0.4 μB on average, and gave an order to 9 of 22 that really have none. Its competing phases and elements may have used any of our builds. Put on one zero, their energies agreed within 0.13 meV per atom in nine of ten, but about one magnetic run in fifty ended in another state."}, "notes": ["The moments are spins alone, and a site's is that within a sphere whose radius is about 0.4 of its atom's shortest bond.", "Without a U, the gap in r²SCAN+rVV10 of a compound with moments on an open d shell can be several times too narrow."], "caution": "Some of these results are doubtful; see the notes after them.", "values": {"magnetic_order": "antiferromagnetic", "kind_of_order_is_decided_in_this_method": true, "net_moment_μB_per_formula_unit": 0.0, "site_moments_μB": {"Cu": [0.48, -0.48]}, "list_of_orders": [{"order": "the ground state's order (spins opposed in all of the Cu–Cu pairs at 3.37 Å, all at 3.93 Å and half at 9.21 Å)", "energy_meV_per_magnetic_atom": -59}, {"order": "spins opposed in none of the Cu–Cu pairs at 3.37 Å, all at 3.93 Å and half at 9.21 Å", "energy_meV_per_magnetic_atom": -57}, {"order": "spins opposed in none of the Cu–Cu pairs at 3.37 Å, none at 3.93 Å and all at 9.21 Å (0.2 μB on Cu)", "energy_meV_per_magnetic_atom": 0.0}, {"order": "parallel spins (0.1 μB on Cu)", "energy_meV_per_magnetic_atom": 0}]}, "structure": {"cell": {"a": 3.939, "c": 24.21}, "sites": [["Sr", "2a", 0, 0, 0], ["Sr", "4e", 0, 0, 0.1391], ["Cu", "4e", 0, 0, 0.4303], ["O", "8g", 0, 0.5, 0.0708], ["Br", "4e", 0, 0, 0.3026]], "relaxed_in": "r²SCAN+rVV10", "starting_structure": "a calculated one, made by putting other elements into a structure from the Materials Project or the Crystallography Open Database and relaxing it with the learned potential PET-OMat"}, "ground_state": {"method": "r²SCAN+rVV10", "program": "dft", "energy_above_hull_meV_per_atom": 0}, "notes_on_the_results": {"notes": ["By their coarse meshes of k-points, the list's energies can be several meV off.", "Spins are opposed in all of the Cu–Cu pairs at 3.37 Å and in all at 3.94 Å. The pairs that O bridges at over 140° are Cu–O–Cu at 3.94 Å (178°), all opposed.", "This is the lowest state found from 11 collinear starts. The list's distances and energies, per Cu, are from rougher runs with fewer k-points, on the structure relaxed from parallel spins. With the two compared states relaxed and with the full k-points, this state lies 53 meV per Cu below the state without moments. The list leaves out the state without moments, which lies at +4.8. In the list, the states at 0.0 and 0 are metals."]}}